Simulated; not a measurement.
{"formula": "LaYTe3", "space_group": "Cmcm", "property": "point defect", "of": {"defect": "La on Y's site"}, "method": {"name": "r²SCAN+rVV10 supercell at one k-point, searched from several starting structures in PBEsol, corrected for its size, and set against HSE06's band edges", "program": "VASP 6.6.1, with our DFT code for the band edges and the permittivity, and pydefect 0.10.1 for the correction"}, "notes": ["Charges from +2 to −2 were calculated, in a supercell of 50 atoms whose images lie 10.9 Å apart. There, at one mean-value k-point, away from Γ, VASP relaxed 15 defect structures with PBEsol, and then, with r²SCAN+rVV10, the best at each charge that the defect held. A relaxation stops, often at its first step in the second functional, once it is predicted to gain under 4 meV more in the first or 8 meV in the second, and that gain is counted. One that runs out of steps may have up to 50 meV left. The size correction (after Kumagai and Oba) uses a static permittivity of 17 to 20 by axis.", "Where La has a partly filled d or f shell, its levels are less sure, since r²SCAN misplaces such a shell. Much of the conduction-band bottom lies on La, whose 4f levels r²SCAN+rVV10 misplaces, so the defect's levels are less sure than usual.", "An electron that might trap itself beside it wasn't sought. Only the nearest neighbours are listed, so longer bonds may be left out.", "The remaining notes are on the crystal's structure and ground state.", "With spin–orbit coupling a gap in r²SCAN+rVV10 is usually too narrow, so it needn't be nearer the real one than the gap without."], "caution": "The crystal's structure or ground state is in some doubt; see the notes after the results.", "structure": {"cell": {"a": 4.362, "b": 14.216, "c": 10.85}, "sites": [["La", "4c", 0, 0.25, 0.25], ["Y", "4a", 0, 0, 0], ["Te", "4c", 0, 0.9134, 0.25], ["Te", "8f", 0, 0.3549, 0.562]], "relaxed_in": "r²SCAN+rVV10", "starting_structure": "a calculated one from the Alexandria database"}, "values": {"host_band_gap_eV": 0.57, "stable_charges": [0], "transition_levels": [], "formation_energy_with_fermi_level_at_valence_band_top_eV": {"0": 0.48}, "formation_energy_with_fermi_level_in_mid_gap_eV": 0.48, "growth_for_these_energies": {"favours_the_defect": "most", "chemical_potentials_from_elements_at_0_K_eV": {"La": -2.13, "Y": -1.62}, "in_equilibrium_with": ["solid Y₂Te₃ from the Materials Project", "solid La₃YTe₆ (structure by analogy)"]}}, "ground_state": {"method": "r²SCAN+rVV10", "program": "our DFT code", "energy_above_hull_meV_per_atom": 5, "magnetic_order": "none"}, "notes_on_the_results": {"notes": ["Aligned by the mean electrostatic potential, HSE06's valence-band top lies 0.19 eV below r²SCAN+rVV10's, and its conduction-band bottom 0.07 eV above r²SCAN+rVV10's, whose gap is 0.31 eV with the supercell's settings. These values leave out spin–orbit coupling, which narrows the ground state's gap by 0.17 eV. Unless it is said below, a deep level stays put while those edges move, so its depth changes by that edge's shift.", "The defect is neutral at every Fermi level, with no level in the gap.", "At a charge of 0, it has 6 Te at 3.08 to 3.17 Å, where Y had 6 Te at 2.98 to 3.08 Å.", "These energies put the crystal 5 meV per atom above its competing phases of other formulas, which is within the functional's error, so it is taken as level with them, which narrows the chemical potentials' range or fixes them.", "The remaining notes are on the crystal's structure and ground state.", "In r²SCAN+rVV10, a gap as narrow as this crystal's is often half the real one, or less."], "on_the_method": {"known_error": "This sort of defect wasn't checked systematically, but donors' levels deeper than 0.1 eV were 0.4 eV from measured ones on average, and anion vacancies' 0.6 eV; formation energies were 0.5 eV off for Schottky and Frenkel pairs, nearly all in halides, and a like calculation of neutral oxygen vacancies was 0.8 eV off."}}, "run_times": {"this_property": ["Our DFT code, r²SCAN single point, 2 runs (10 atoms): 12 s (48 k-points) and 18 s (108 k-points) on 4 vCPUs (AMD EPYC).", "Our DFT code, r²SCAN single point with band energies (10 atoms, 80 k-points, bands at 102 k-points): 14 s on 16 vCPUs (AMD EPYC).", "Our DFT code, r²SCAN single point with band energies (10 atoms, 80 k-points, bands at 19 k-points): 16 s on 4 vCPUs (AMD EPYC).", "Our DFT code, HSE06 single point with band energies (10 atoms, 48 k-points, bands at 1 k-point): 4.0 min on 16 vCPUs (AMD EPYC).", "Our DFT code, r²SCAN single point with band energies (10 atoms, 81 k-points, bands at 4 k-points): 12 s on 4 vCPUs (AMD EPYC).", "Our DFT code, r²SCAN DFPT Γ-point phonons, permittivity and Born charges with their ground state (10 atoms, 108 k-points, further k-points of its own for the field's response): 1.9 min on 16 vCPUs (AMD EPYC).", "pydefect, finite-size charge corrections, 12 runs: 2 to 3 s each on 4 vCPUs (AMD EPYC), summing to 33 s.", "Its runs, timed or not, include those on the perfect crystal, and any on an element, but not those behind its hull of competing phases."]}}